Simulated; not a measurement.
{"formula": "ThHfFe2H6", "space_group": "R-3m", "property": "refractive index and optical absorption", "method": {"name": "r²SCAN by independent particles, moved to HSE06's gap, without excitons, local fields, phonons or spin–orbit coupling", "program": "dft", "known_error": "In our tests on 54 crystals with direct gaps over 1.2 eV, it missed the refractive index measured below the gap by 3% on average, while Abbe numbers were about a quarter too high, and absorption near the edge was often only half the measured."}, "notes": ["The onsets share the error of HSE06's gap. In our tests on eight compounds of Cr, Fe, Co or Ni without moments, HSE06's gap was always wider than the measured one, by 0.5 to 2.3 eV, about as much as it lay above plain r²SCAN's.", "Coordinates of k are in the reciprocal axes of the conventional cell.", "The remaining notes are on the crystal's structure and ground state.", "r²SCAN puts the magnetic metals Cr, Fe and Co too low in energy beside many of their compounds, so this crystal's energy above the hull may be too high."], "caution": "Some of these results are doubtful; see the notes after them.", "values": {"refractive_index_at_long_wavelengths": 3.84, "electronic_permittivity": 14.7, "refractive_index_at_589_nm": 4.79, "refractive_index_at_589_nm_by_polarisation": {"across c": 4.77, "along c": 4.83}, "birefringence_at_long_wavelengths": 0.183, "birefringence_at_589_nm": 0.058, "abbe_number": null, "onset_of_direct_absorption_at_1_per_μm_eV": 1.42, "onset_above_band_gap_eV": 0.0, "onset_of_direct_absorption_at_10_per_μm_eV": 1.58, "direct_absorption_at_589_nm_per_μm": 36, "efficiency_of_an_ideal_solar_cell_0.5_μm_thick_by_direct_absorption_percent": 33.0}, "structure": {"cell": {"a": 4.409, "c": 16.176}, "sites": [["Th", "3a", 0, 0, 0], ["Hf", "3b", 0, 0, 0.5], ["Fe", "6c", 0, 0, 0.2126], ["H", "18h", 0.1636, 0.8364, 0.3976]], "relaxed_in": "r²SCAN", "starting_structure": "a calculated one from the Alexandria database"}, "ground_state": {"method": "r²SCAN", "program": "dft", "energy_above_hull_meV_per_atom": 58, "magnetic_order": "none"}, "notes_on_the_results": {"notes": ["Every transition is moved up by 0.48 eV, which makes the least direct gap 1.42 eV, as in HSE06. That is also its band gap.", "The transition across r²SCAN's least direct gap, at a point near k = (0, 0.42, 1.33), is weak: its Kane energy 2|p|²/m is 0.14 eV, as a mean over polarisations (0.20 across c and 0.01 along c). No transition at that point up to 3.0 eV higher has a mean Kane energy of 1 eV.", "The polarisations' onsets lie close together: their spread, from where one reaches 1 per μm to where all do, is 0.07 eV.", "Up to 8 eV, the mean ε₂, smoothed by 0.1 eV, has peaks of 19 at 2.4 eV and 13 at 3.5 eV.", "Light of 589 nm lies above the direct gap, so the index there is the real part of a complex one, which we haven't tested and which can change fast with the wavelength. The mean index doesn't rise from 656 nm to 486, where it is 4.61 and 3.39, so it has no Abbe number.", "Sunlight (AM1.5G) offers 32.0 mA/cm² above the band gap of 1.42 eV, of which a film 500 nm thick on a mirror, with no reflection at its front, absorbs 31.9. With only the radiative loss of a perfect absorber with that gap, a film's efficiency would be 33.0%.", "If this gap lies between the filled and the empty d levels of Fe, HSE06 may overstate it, since in pyrite it sets such levels over 1 eV farther apart than GW does (Zhang and Jiang, 2021, Front. Chem. 9, 747972). The onsets would then be too high, and the index too low.", "The remaining notes are on the crystal's structure and ground state.", "At its size, the gap in r²SCAN is typically 20 to 40% too narrow, by our tests, and can be under half the real one."]}, "run_times": {"this_property": ["HSE06 single point with band energies (10 atoms, 196 k-points, bands at 5 k-points): 31 s on 16 vCPUs (Intel Xeon).", "r²SCAN single point with independent-particle optics (10 atoms, 432 k-points, 89 bands, k·p interpolation between the k-points): 1.7 min on 4 vCPUs (Intel Xeon).", "r²SCAN single point with independent-particle optics (10 atoms, 432 k-points, 1 k-point for the optics, 40 empty bands): 23 s on 4 vCPUs (Intel Xeon).", "Together these used 16 vCPU-minutes."]}}